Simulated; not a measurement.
{"formula": "LaSc2Al", "space_group": "P4/mmm", "property": "relaxed structure and formation energy", "method": {"name": "r²SCAN", "program": "dft", "known_error": "On alloys and other crystals with few anions or none in our tests, it missed measured formation enthalpies by 0.05 eV per atom and volumes by 1.5% on average. Its competing phases and elements may have used any of our builds. Put on one zero, their energies agreed within 0.13 meV per atom in nine of ten, but about one magnetic run in fifty ended in another state."}, "notes": ["A learned potential took the relaxation's first steps, and DFT finished it. No distortion of lower symmetry was looked for, except any that an order of spins or orbitals brings, so the crystal may be unstable against one.", "The hull is built from a list of measured and predicted phases of these elements, in the same method. Most of those were relaxed by a learned potential and then loosely by DFT, which in a few left the potential's cell as it was.", "In our tests the cohesive energies of 22 transition metals missed by 0.4 eV per atom on average, and a compound carries its elements' errors in proportion.", "The states at the Fermi level are averaged over about 0.1 eV.", "The formation energy is relative to double hcp La, hcp Sc (ferromagnetic in r²SCAN, unlike the real metal; the moments lower that metal by about 40 meV per Sc atom) and fcc Al.", "Our list of phases has no other structure of this formula, so none was compared."], "caution": "Some of these results are doubtful; see the notes after them.", "structure": {"cell": {"a": 3.382, "c": 8.727}, "sites": [["La", "1a", 0, 0, 0], ["Sc", "2h", 0.5, 0.5, 0.3013], ["Al", "1b", 0, 0, 0.5]], "relaxed_in": "r²SCAN", "before_relaxation": {"source": "a calculated one from the Alexandria database", "space_group": "P4/mmm", "cell": {"a": 3.373, "c": 8.713}, "sites": [["La", "1a", 0, 0, 0], ["Sc", "2h", 0.5, 0.5, 0.2988], ["Al", "1b", 0, 0, 0.5]]}}, "values": {"formation_energy_eV_per_atom": -0.202, "energy_above_hull_meV_per_atom": 81, "cohesive_energy_eV_per_atom": 4.1, "band_gap_eV": 0.0, "states_at_fermi_level_per_eV_per_atom": 0.73, "unenhanced_sommerfeld_coefficient_mJ_per_K2_per_mol_of_atoms": 1.72, "density_g_per_cm3": 4.26, "volume_Å3_per_atom": 24.95, "magnetic_order": "antiferromagnetic", "kind_of_order_is_decided_in_this_method": true, "net_moment_μB_per_formula_unit": 0.0, "dimensions_of_bonding": 3, "is_polar": false, "nearest_neighbours_Å": {"Sc–Al": 2.95, "La–La": 3.38}, "neighbours": {"La": "4 La at 3.38 Å and 8 Sc at 3.55 Å [cuboctahedron]", "Sc": "4 Al at 2.95 Å, 5 Sc (4 at 3.38 and 1 at 3.47 Å) and 4 La at 3.55 Å", "Al": "8 Sc at 2.95 Å"}, "shortest_distances_of_other_pairs_Å": {"Al–Al": 3.38}, "lowest_mixture_of_other_formulas": [{"formula": "Sc3Al", "space_group": "P6_3/mmc", "share_of_atoms": 0.667, "formation_energy_eV_per_atom": -0.295, "structure_is_from": "the Materials Project"}, {"formula": "La3Al", "space_group": "P6_3/mmc", "share_of_atoms": 0.333, "formation_energy_eV_per_atom": -0.259, "structure_is_from": "the Materials Project"}], "energy_above_that_mixture_meV_per_atom": 81}, "notes_on_the_results": {"notes": ["Only some starts reach its moments, and DFT often gives such a metal moments that the real one lacks, so this one's may not be real."]}, "run_times": {"relaxation_and_ground_state": ["The learned potential PET-MAD, first guess at the structure, which DFT may not use (4 atoms): 9 s on 4 vCPUs (AMD EPYC).", "r²SCAN single point, 18 runs: from 5 s (4 atoms, 324 k-points, spin-polarised, light settings) to 25 s (8 atoms, 192 k-points, spin-polarised, light settings) on 4 vCPUs (AMD EPYC), summing to 4.4 min.", "r²SCAN single point (8 atoms, 1,176 k-points, spin-polarised): 51 s on 16 vCPUs (AMD EPYC).", "r²SCAN relaxation (4 atoms, 384 k-points, 5 steps): 10 s on 4 vCPUs (AMD EPYC).", "r²SCAN relaxation, 2 runs (4 atoms, 4 steps): 11 s (2,250 k-points) and 12 s (2,352 k-points) on 16 vCPUs (AMD EPYC).", "r²SCAN single point with band energies (8 atoms, 1,176 k-points, bands at 210 k-points, spin-polarised): 37 s on 16 vCPUs (AMD EPYC).", "Together these used 48 vCPU-minutes."]}}